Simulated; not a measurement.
{"formula": "CrTeBr", "space_group": "P3m1", "property": "band gap and magnetic moments under pressure", "method": {"name": "r²SCAN+rVV10, from cells of slightly less and more volume with the shape and atoms relaxed, at 0 K", "program": "dft", "known_error": "In our tests of r²SCAN on nine mostly stiff crystals without moments, the gap's dE/d ln V was on average 1.0 eV from the measured one and its dE/dP 7 meV per GPa, though a soft crystal's error per GPa can be many times that, and those tests say nothing of a magnet's slopes."}, "notes": ["Its molecules, chains or layers are only weakly bound to one another, so the modulus, and any slope per GPa, is rough.", "The slopes leave out spin–orbit coupling, which can change them.", "The remaining notes are on the crystal's structure and ground state.", "Without a U, the gap in r²SCAN+rVV10 of a compound with moments on an open d shell can be several times too narrow.", "With spin–orbit coupling a gap in r²SCAN+rVV10 is usually too narrow, so it needn't be nearer the real one than the gap without.", "r²SCAN+rVV10 can choose the wrong magnetic order, or give one to a crystal that really has none."], "caution": "The crystal's structure or ground state is in some doubt; see the notes after the results.", "values": {"gap_slope_with_pressure_meV_per_GPa": -60.9, "gap_slope_with_log_volume_eV": 1.36, "least_direct_gap_slope_with_log_volume_eV": 1.58, "log_moment_slope_with_log_volume": 0.21, "hydrostatic_bulk_modulus_GPa": 22.4}, "structure": {"cell": {"a": 3.771, "c": 6.477}, "sites": [["Cr", "1a", 0, 0, 0], ["Te", "1b", "1/3", "2/3", 0.24], ["Br", "1c", "2/3", "1/3", 0.7663]], "relaxed_in": "r²SCAN+rVV10", "starting_structure": "a calculated one from the Alexandria database"}, "ground_state": {"method": "r²SCAN+rVV10", "program": "dft", "energy_above_hull_meV_per_atom": 0, "band_gap_eV": 0.73, "band_gap_with_spin_orbit_eV": 0.47, "magnetic_order": "ferromagnetic", "kind_of_order_is_decided_in_this_method": false}, "notes_on_the_results": {"notes": ["With 2% less and more volume (steps of 0.02 in ln V), and the shape and atoms relaxed, in the same magnetic order, the pressure changes by +0.49 and −0.40 GPa, which is a bulk modulus of 22.4 GPa. Each 1% of volume changes a by 0.14% and c by 0.72%.", "The r²SCAN+rVV10 gap changes by −26 meV when squeezed and by +28 meV when stretched, so dE/d ln V is 1.36 eV and dE/dP is −60.9 meV per GPa.", "The least direct gap changes by −33 meV when squeezed and by +31 meV when stretched, so its dE/d ln V is 1.58 eV and its dE/dP is −70.8 meV per GPa.", "The integral of the spin density's size, which is 1.30 μB per atom, changes by −0.42% when squeezed and by +0.40% when stretched, so d ln m/d ln V is 0.21. The net moment doesn't change.", "The remaining notes are on the crystal's structure and ground state.", "The magnetic order is undecided, since the lowest states are too close to rank with confidence.", "The gap depends on the order: in r²SCAN+rVV10 and on the same k-points, another state, with opposed spins and no net moment, has a gap that is 0.24 eV wider."]}, "run_times": {"this_property": ["r²SCAN+rVV10 relaxation in a fixed cell, 5 runs (3 atoms, 576 k-points, spin-polarised): from 9 s (1 step) to 17 s (4 steps) on 16 vCPUs (Intel Xeon), summing to 67 s.", "r²SCAN+rVV10 single point with band energies, 3 runs (3 atoms, 576 k-points, bands at 41 k-points, spin-polarised): 17 to 22 s each on 4 vCPUs (Intel Xeon), summing to 61 s.", "Together these used 22 vCPU-minutes."]}}